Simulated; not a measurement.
{"series": "Responses to fields and strains: AlN with 3n Zr on cation sites and n cation vacancies, in a cell of 48 formula units, stress-free", "what_changes": "the number n", "about": "These values are gathered from the members' own records, and the series may have further members that aren't given here. A pair of members is compared in the methods that have both. The methods disagree on it if two put it in opposite orders, each by more than any stated margin, and it's otherwise too close to tell if one is within that margin. Signs are counted likewise. A percentage is null where the mean size is within the margin. Agreement between methods doesn't show that they're right.", "quantities": [{"quantity": "the wurtzite phase's static permittivity along c", "methods_and_checks": ["DFT, for one domain at 0 K, from structures that the learned potential PET-MAD proposed. Each functional has its own relaxations. Against measurements, the static permittivity of stress-free cells in r²SCAN+rVV10 had errors of −35 to +15% (9 values) in AlN and its alloys."], "members": [{"member": "n = 0 (Al48N48)", "r²SCAN+rVV10": 9.15, "r²SCAN": 9.17, "PBEsol": 9.79, "LDA": 9.53, "HSE06": 9.15}, {"member": "n = 1 (Al44Zr3N48)", "r²SCAN+rVV10": 11.66, "r²SCAN": 11.71, "PBEsol": 12.58, "LDA": 12.25, "HSE06": 11.67}, {"member": "n = 2 (Al40Zr6N48)", "r²SCAN+rVV10": 13.25, "r²SCAN": 13.15, "PBEsol": 14.37, "LDA": 14.13, "HSE06": 13.16}, {"member": "n = 3 (Al36Zr9N48)", "r²SCAN+rVV10": 15.9, "r²SCAN": 16.2, "PBEsol": 17.2, "LDA": 16.54, "HSE06": 16.16}], "agreement": {"margin": 0.05, "all methods": {"on_each_member's_sign": {"agree": 4, "disagree": 0}, "on_each_pair's_order": {"agree": 6, "disagree": 0}}, "r²SCAN against r²SCAN+rVV10": {"on_each_member's_sign": {"agree": 4, "disagree": 0}, "on_each_pair's_order": {"agree": 6, "disagree": 0}, "mean_difference": 0.0675, "mean_absolute_difference_as_percent_of_the_mean_size": 0.9, "mean_absolute_difference_in_changes_between_members_as_percent_of_their_mean_size": 5.6}, "PBEsol against r²SCAN+rVV10": {"on_each_member's_sign": {"agree": 4, "disagree": 0}, "on_each_pair's_order": {"agree": 6, "disagree": 0}, "mean_difference": 0.995, "mean_absolute_difference_as_percent_of_the_mean_size": 8.0, "mean_absolute_difference_in_changes_between_members_as_percent_of_their_mean_size": 10.0}, "LDA against r²SCAN+rVV10": {"on_each_member's_sign": {"agree": 4, "disagree": 0}, "on_each_pair's_order": {"agree": 6, "disagree": 0}, "mean_difference": 0.622, "mean_absolute_difference_as_percent_of_the_mean_size": 5.0, "mean_absolute_difference_in_changes_between_members_as_percent_of_their_mean_size": 7.1}, "HSE06 against r²SCAN+rVV10": {"on_each_member's_sign": {"agree": 4, "disagree": 0}, "on_each_pair's_order": {"agree": 6, "disagree": 0}, "mean_difference": 0.045, "mean_absolute_difference_as_percent_of_the_mean_size": 0.7, "mean_absolute_difference_in_changes_between_members_as_percent_of_their_mean_size": 4.9}}}, {"quantity": "the wurtzite phase's e33, in C/m²", "methods_and_checks": ["DFT, for one domain at 0 K, from structures that the learned potential PET-MAD proposed. Each functional has its own relaxations. Against measurements, the constants e of stress-free cells in r²SCAN+rVV10 had errors of −13 to +24% (14 values) in AlN and its alloys."], "members": [{"member": "n = 0 (Al48N48)", "r²SCAN+rVV10": 1.51, "r²SCAN": 1.46, "PBEsol": 1.59, "LDA": 1.64, "HSE06": 1.53}, {"member": "n = 1 (Al44Zr3N48)", "r²SCAN+rVV10": 2.09, "r²SCAN": 2.06, "PBEsol": 2.2, "LDA": 2.24, "HSE06": 2.13}, {"member": "n = 2 (Al40Zr6N48)", "r²SCAN+rVV10": 2.32, "r²SCAN": 2.24, "PBEsol": 2.48, "LDA": 2.54, "HSE06": 2.36}, {"member": "n = 3 (Al36Zr9N48)", "r²SCAN+rVV10": 1.92, "r²SCAN": 1.84, "PBEsol": 2.11, "LDA": 2.2, "HSE06": 1.98}], "agreement": {"margin": 0.015, "all methods": {"on_each_member's_sign": {"agree": 4, "disagree": 0}, "on_each_pair's_order": {"agree": 6, "disagree": 0}}, "r²SCAN against r²SCAN+rVV10": {"on_each_member's_sign": {"agree": 4, "disagree": 0}, "on_each_pair's_order": {"agree": 6, "disagree": 0}, "mean_difference": -0.06, "mean_absolute_difference_as_percent_of_the_mean_size": 3.1, "mean_absolute_difference_in_changes_between_members_as_percent_of_their_mean_size": 6.9}, "PBEsol against r²SCAN+rVV10": {"on_each_member's_sign": {"agree": 4, "disagree": 0}, "on_each_pair's_order": {"agree": 6, "disagree": 0}, "mean_difference": 0.135, "mean_absolute_difference_as_percent_of_the_mean_size": 6.9, "mean_absolute_difference_in_changes_between_members_as_percent_of_their_mean_size": 14.6}, "LDA against r²SCAN+rVV10": {"on_each_member's_sign": {"agree": 4, "disagree": 0}, "on_each_pair's_order": {"agree": 6, "disagree": 0}, "mean_difference": 0.195, "mean_absolute_difference_as_percent_of_the_mean_size": 9.9, "mean_absolute_difference_in_changes_between_members_as_percent_of_their_mean_size": 20.0}, "HSE06 against r²SCAN+rVV10": {"on_each_member's_sign": {"agree": 4, "disagree": 0}, "on_each_pair's_order": {"agree": 6, "disagree": 0}, "mean_difference": 0.04, "mean_absolute_difference_as_percent_of_the_mean_size": 2.0, "mean_absolute_difference_in_changes_between_members_as_percent_of_their_mean_size": 4.6}}}, {"quantity": "the wurtzite phase's d33 with its plane clamped, in pm/V", "methods_and_checks": ["DFT, for one domain at 0 K, from structures that the learned potential PET-MAD proposed. Each functional has its own relaxations. Against measurements, the constants d of stress-free cells in r²SCAN+rVV10 had errors of −22 to +28% (9 values) in AlN and its alloys."], "members": [{"member": "n = 0 (Al48N48)", "r²SCAN+rVV10": 3.92, "r²SCAN": 3.81, "PBEsol": 4.48, "LDA": 4.43, "HSE06": 4.02}, {"member": "n = 1 (Al44Zr3N48)", "r²SCAN+rVV10": 6.53, "r²SCAN": 6.47, "PBEsol": 7.58, "LDA": 7.36, "HSE06": 6.79}, {"member": "n = 2 (Al40Zr6N48)", "r²SCAN+rVV10": 8.58, "r²SCAN": 8.31, "PBEsol": 10.21, "LDA": 9.88, "HSE06": 8.97}, {"member": "n = 3 (Al36Zr9N48)", "r²SCAN+rVV10": 7.43, "r²SCAN": 7.17, "PBEsol": 9.19, "LDA": 9.11, "HSE06": 7.91}], "agreement": {"margin": 0.05, "all methods": {"on_each_member's_sign": {"agree": 4, "disagree": 0}, "on_each_pair's_order": {"agree": 6, "disagree": 0}}, "r²SCAN against r²SCAN+rVV10": {"on_each_member's_sign": {"agree": 4, "disagree": 0}, "on_each_pair's_order": {"agree": 6, "disagree": 0}, "mean_difference": -0.175, "mean_absolute_difference_as_percent_of_the_mean_size": 2.6, "mean_absolute_difference_in_changes_between_members_as_percent_of_their_mean_size": 5.2}, "PBEsol against r²SCAN+rVV10": {"on_each_member's_sign": {"agree": 4, "disagree": 0}, "on_each_pair's_order": {"agree": 6, "disagree": 0}, "mean_difference": 1.25, "mean_absolute_difference_as_percent_of_the_mean_size": 18.9, "mean_absolute_difference_in_changes_between_members_as_percent_of_their_mean_size": 28.1}, "LDA against r²SCAN+rVV10": {"on_each_member's_sign": {"agree": 4, "disagree": 0}, "on_each_pair's_order": {"agree": 6, "disagree": 0}, "mean_difference": 1.08, "mean_absolute_difference_as_percent_of_the_mean_size": 16.3, "mean_absolute_difference_in_changes_between_members_as_percent_of_their_mean_size": 26.7}, "HSE06 against r²SCAN+rVV10": {"on_each_member's_sign": {"agree": 4, "disagree": 0}, "on_each_pair's_order": {"agree": 6, "disagree": 0}, "mean_difference": 0.308, "mean_absolute_difference_as_percent_of_the_mean_size": 4.6, "mean_absolute_difference_in_changes_between_members_as_percent_of_their_mean_size": 8.5}}}, {"quantity": "the wurtzite phase's thickness coupling kt², in %", "methods_and_checks": ["DFT, for one domain at 0 K, from structures that the learned potential PET-MAD proposed. Each functional has its own relaxations. Against measurements, the coupling of stress-free cells in r²SCAN+rVV10 had errors of −4 to +94% (7 values) in AlN and its alloys."], "members": [{"member": "n = 0 (Al48N48)", "r²SCAN+rVV10": 6.8, "r²SCAN": 6.4, "PBEsol": 7.6, "LDA": 7.9, "HSE06": 7.1}, {"member": "n = 1 (Al44Zr3N48)", "r²SCAN+rVV10": 11.7, "r²SCAN": 11.4, "PBEsol": 13.0, "LDA": 13.2, "HSE06": 12.3}, {"member": "n = 2 (Al40Zr6N48)", "r²SCAN+rVV10": 14.5, "r²SCAN": 13.8, "PBEsol": 16.6, "LDA": 16.7, "HSE06": 15.4}, {"member": "n = 3 (Al36Zr9N48)", "r²SCAN+rVV10": 9.2, "r²SCAN": 8.4, "PBEsol": 11.3, "LDA": 12.0, "HSE06": 9.9}], "agreement": {"margin": 0.15, "all methods": {"on_each_member's_sign": {"agree": 4, "disagree": 0}, "on_each_pair's_order": {"agree": 6, "disagree": 0}}, "r²SCAN against r²SCAN+rVV10": {"on_each_member's_sign": {"agree": 4, "disagree": 0}, "on_each_pair's_order": {"agree": 6, "disagree": 0}, "mean_difference": -0.55, "mean_absolute_difference_as_percent_of_the_mean_size": 5.2, "mean_absolute_difference_in_changes_between_members_as_percent_of_their_mean_size": 7.0}, "PBEsol against r²SCAN+rVV10": {"on_each_member's_sign": {"agree": 4, "disagree": 0}, "on_each_pair's_order": {"agree": 6, "disagree": 0}, "mean_difference": 1.58, "mean_absolute_difference_as_percent_of_the_mean_size": 14.9, "mean_absolute_difference_in_changes_between_members_as_percent_of_their_mean_size": 18.4}, "LDA against r²SCAN+rVV10": {"on_each_member's_sign": {"agree": 4, "disagree": 0}, "on_each_pair's_order": {"agree": 6, "disagree": 0}, "mean_difference": 1.9, "mean_absolute_difference_as_percent_of_the_mean_size": 18.0, "mean_absolute_difference_in_changes_between_members_as_percent_of_their_mean_size": 22.7}, "HSE06 against r²SCAN+rVV10": {"on_each_member's_sign": {"agree": 4, "disagree": 0}, "on_each_pair's_order": {"agree": 6, "disagree": 0}, "mean_difference": 0.625, "mean_absolute_difference_as_percent_of_the_mean_size": 5.9, "mean_absolute_difference_in_changes_between_members_as_percent_of_their_mean_size": 7.4}}}, {"quantity": "the wurtzite phase's C33, in GPa", "methods_and_checks": ["DFT, for one domain at 0 K, from structures that the learned potential PET-MAD proposed. Each functional has its own relaxations. Against measurements, the stiffness of stress-free cells in r²SCAN+rVV10 had errors of −16 to +14% (19 values) in AlN and its alloys."], "members": [{"member": "n = 0 (Al48N48)", "r²SCAN+rVV10": 384.0, "r²SCAN": 384.0, "PBEsol": 354.0, "LDA": 371.0, "HSE06": 381.0}, {"member": "n = 1 (Al44Zr3N48)", "r²SCAN+rVV10": 319.0, "r²SCAN": 318.0, "PBEsol": 290.0, "LDA": 305.0, "HSE06": 314.0}, {"member": "n = 2 (Al40Zr6N48)", "r²SCAN+rVV10": 270.0, "r²SCAN": 270.0, "PBEsol": 243.0, "LDA": 257.0, "HSE06": 264.0}, {"member": "n = 3 (Al36Zr9N48)", "r²SCAN+rVV10": 258.0, "r²SCAN": 257.0, "PBEsol": 230.0, "LDA": 241.0, "HSE06": 251.0}], "agreement": {"margin": 1.5, "all methods": {"on_each_member's_sign": {"agree": 4, "disagree": 0}, "on_each_pair's_order": {"agree": 6, "disagree": 0}}, "r²SCAN against r²SCAN+rVV10": {"on_each_member's_sign": {"agree": 4, "disagree": 0}, "on_each_pair's_order": {"agree": 6, "disagree": 0}, "mean_difference": -0.5, "mean_absolute_difference_as_percent_of_the_mean_size": 0.2, "mean_absolute_difference_in_changes_between_members_as_percent_of_their_mean_size": 0.9}, "PBEsol against r²SCAN+rVV10": {"on_each_member's_sign": {"agree": 4, "disagree": 0}, "on_each_pair's_order": {"agree": 6, "disagree": 0}, "mean_difference": -28.5, "mean_absolute_difference_as_percent_of_the_mean_size": 9.3, "mean_absolute_difference_in_changes_between_members_as_percent_of_their_mean_size": 2.3}, "LDA against r²SCAN+rVV10": {"on_each_member's_sign": {"agree": 4, "disagree": 0}, "on_each_pair's_order": {"agree": 6, "disagree": 0}, "mean_difference": -14.2, "mean_absolute_difference_as_percent_of_the_mean_size": 4.6, "mean_absolute_difference_in_changes_between_members_as_percent_of_their_mean_size": 3.0}, "HSE06 against r²SCAN+rVV10": {"on_each_member's_sign": {"agree": 4, "disagree": 0}, "on_each_pair's_order": {"agree": 6, "disagree": 0}, "mean_difference": -5.25, "mean_absolute_difference_as_percent_of_the_mean_size": 1.7, "mean_absolute_difference_in_changes_between_members_as_percent_of_their_mean_size": 3.0}}}]}